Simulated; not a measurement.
{"formula": "Y4As2TeSe", "space_group": "P2/m", "property": "optical response and colour of a metal", "method": {"name": "r²SCAN+rVV10", "program": "dft", "known_error": "In our tests on 21 metals, its reflectance near 633 nm missed the measured one by 4 percentage points in the median, but by 19 to 28 in copper, TiN and AuAl₂, and in an earlier test by 38 in VN."}, "notes": ["The spectrum is that of independent particles, without local fields or spin–orbit coupling. The free electrons' damping isn't calculated, but taken as 0.1 eV. The transitions between bands are smeared by 0.1 eV, and their lifetimes, which would smooth peaks and dips, are left out.", "A reflectance is a flat surface's at normal incidence, and the colour is that of its mirror reflection in daylight. They and ε are means over polarisations. The film is free-standing and has that mean ε, and the sunlight is AM1.5G. The sphere is far smaller than the wavelength, and a value for a range is a mean over photon energy. The dip is the lowest clear local minimum from 390 to 750 nm, and its place is only rough.", "The lowest plasmon is taken as the first energy at which ε₁ rises through zero with an ε₂ under 2, or under 5 if that zero is sharp. The strongest peak of energy loss can lie far higher."], "structure": {"cell": {"a": 7.169, "b": 4.135, "c": 7.264, "beta": 109.18}, "sites": [["Y", "2m", 0.2659, 0, 0.7757], ["Y", "2n", 0.2503, 0.5, 0.2302], ["As", "1a", 0, 0, 0], ["As", "1e", 0.5, 0.5, 0], ["Te", "1f", 0, 0.5, 0.5], ["Se", "1g", 0.5, 0, 0.5]], "relaxed_in": "r²SCAN+rVV10", "starting_structure": "a calculated one from the Alexandria database"}, "values": {"unscreened_plasma_energy_of_free_electrons_eV": 4.15, "least_unscreened_plasma_energy_over_polarisations_eV": 3.56, "polarisation_of_plasmon_and_onset": "in the direction in which the crystal conducts best", "lowest_plasmon_eV": 1.65, "interband_onset_eV": null, "width_of_clear_window_above_plasmon_eV": 0.3, "reflectance_percent": {"450 nm": 28, "550 nm": 23, "633 nm": 15, "650 nm": 13}, "permittivity_at_633_nm": {"ε1": 4.3, "ε2": 1.9}, "dip_in_reflectance": {"wavelength_nm": 700, "reflectance_percent": 10}, "interband_ε2": {"0.5 eV": 7.9, "0.75 eV": 2.7, "1 eV": 6.8, "1.25 eV": 4.8, "1.5 eV": 2.5, "2 eV": 1.8, "3 eV": 7.0, "5 eV": 9.5}, "colour_CIELAB": {"L*": 54, "a*": -4, "b*": -10, "C*": 11}, "sunlight_absorbed_by_an_opaque_piece_percent": 58, "daylight_through_a_10_nm_film_percent": 67, "width_of_hyperbolic_range_eV": 0.0, "absorption_of_a_small_sphere_in_water_um2_per_um3": {"400 to 700 nm": 9.2, "700 to 1350 nm": 21}, "mean_interband_ε2_from_800_to_2500_nm": 4.5}, "ground_state": {"method": "r²SCAN+rVV10", "program": "dft", "energy_above_hull_meV_per_atom": 23, "magnetic_order": "none"}, "notes_on_the_results": {"notes": ["The free electrons' plasma energy is 4.15 eV (4.4 along b, 4.4 along a and 3.6 perpendicular to the ab plane). The plasmon is given for light polarised in the direction in which the crystal conducts best. With the transitions between bands, the lowest plasmon lies at 1.65 eV, where that polarisation's ε₁ rises through zero and ε₂, with the free electrons' part, is 1.4.", "Up to 8 eV, the mean ε₂ of the transitions between bands has local peaks of 7.4 at 1.1 eV and 9.4 at 5.0 eV. For light polarised in the direction in which the crystal conducts best, the ε₂ of the transitions between bands is already over 1 at 0.3 eV, the lowest energy that is looked at, so no onset is given. But it falls under 1 higher up. Counting only energies below 5 eV, it stays there longest from 1.60 eV, and that stretch ends at 1.95 eV. It stays under 1 from the plasmon up to 1.95 eV, which is a clear window of 0.30 eV.", "At 633 nm, depending on the polarisation, the reflectance runs from 13 to 18%, a contrast of 5 points.", "Between 0.5 and 5 eV, a small sphere of it in water absorbs with its most prominent peak at 1.44 eV, where its cross-section for each volume is 57 μm² per μm³ and ε is −3.3 + 1.9i for the polarisation that absorbs most. The sphere's plasmon needs ε₁ near −3.5 and a small ε₂.", "From 6.10 eV to 6.37 eV, ε₁ is negative for one polarisation and positive for another, and that is the widest of several such stretches. But to count as hyperbolic it has to be larger in size than ε₂ in both, and no such range is 0.05 eV wide. Within that stretch it comes nearest at 6.18 eV, where ε is −0.50 + 9.0i at 15° from a and 0.43 + 8.2i at 35° from c."]}, "run_times": {"this_property": ["r²SCAN+rVV10 single point with independent-particle optics (8 atoms, 288 k-points, 72-point k-mesh for the optics, 131 bands, k·p interpolation between the k-points): 43 s on 16 vCPUs (Intel Xeon)."]}}